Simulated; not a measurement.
{"formula": "BaTiIrO6", "space_group": "P312", "property": "Bader charges", "method": {"name": "r²SCAN, with Bader's analysis of the density", "program": "our DFT code", "known_error": "In our tests on over 100 crystals, our DFT code's and VASP's mean charges of an element differed by 0.01 e in the median, and by about 0.3 e at most, in perchlorates, where our DFT code's match a calculation with all the electrons."}, "notes": ["A Bader charge is not an oxidation state: in a salt it's usually smaller, and in an alloy it also counts how the atoms share the space.", "Our own script averages the atoms' charges, and gives any maximum of the density on a bond between two like atoms of a non-metal or metalloid to those atoms.", "The values leave out spin–orbit coupling.", "The remaining notes are on the crystal's structure and ground state.", "With spin–orbit coupling a gap in r²SCAN is usually too narrow, so it needn't be nearer the real one than the gap without.", "The magnetic orders were compared without spin–orbit coupling, which is strong on Ir, and can change which is lowest.", "r²SCAN can choose the wrong magnetic order, or give one to a crystal that really has none."], "caution": "The crystal's structure or ground state is in some doubt; see the notes after the results.", "structure": {"cell": {"a": 5.192, "c": 5.76}, "sites": [["Ba", "1a", 0, 0, 0], ["Ti", "1d", "1/3", "2/3", 0.5], ["Ir", "1f", "2/3", "1/3", 0.5], ["O", "6l", 0.3868, 0.0052, 0.6881]], "relaxed_in": "r²SCAN", "starting_structure": "a calculated one from the Alexandria database"}, "values": {"mean_charges_e": {"Ba": 1.71, "Ti": 2.33, "Ir": 2.29, "O": -1.06}, "mean_basin_volumes_Å3": {"Ba": 25.8, "Ti": 6.9, "Ir": 10.7, "O": 15.1}}, "ground_state": {"method": "r²SCAN", "program": "our DFT code", "energy_above_hull_meV_per_atom": 35, "magnetic_order": "antiferromagnetic", "kind_of_order_is_decided_in_this_method": false}, "notes_on_the_results": {"notes": ["The remaining notes are on the crystal's structure and ground state.", "The magnetic order is undecided, since the states that were compared may fill their orbitals differently.", "Without a U, the gap in r²SCAN of a compound with moments on an open d shell can be several times too narrow."]}, "run_times": {"this_property": ["Our DFT code, r²SCAN single point with Bader charges (18 atoms, 150 k-points, spin-polarised): 33 s on 16 vCPUs (AMD EPYC)."]}}